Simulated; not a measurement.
{"formula": "KNa4FeO4", "space_group": "Pbca", "property": "band gap", "method": {"name": "HSE06, without phonons or spin–orbit coupling", "program": "dft", "known_error": "In our tests on 44 magnetic insulators of 3d metals, HSE06 missed the measured gap, mostly an edge of absorption, by 0.7 eV on average, and was usually too wide."}, "notes": ["Excitations within a partly filled d shell can absorb light far below this gap.", "Coordinates of k are in the reciprocal axes of the conventional cell.", "The remaining notes are on the crystal's structure and ground state.", "r²SCAN+U can choose the wrong magnetic order, or give one to a crystal that really has none."], "values": {"band_gap_eV": 3.59, "gap_type": "direct", "valence_top_at": "Γ", "conduction_bottom_at": "Γ", "least_direct_gap_eV": 3.59, "sizes_of_the_largest_moments_within_atomic_spheres_μB": {"Fe": 3.73, "O": 0.19}}, "structure": {"cell": {"a": 5.963, "b": 18.743, "c": 10.49}, "sites": [["K", "8c", 0.0934, 0.0032, 0.1558], ["Na", "8c", 0.0672, 0.7478, 0.0746], ["Na", "8c", 0.0776, 0.6772, 0.3253], ["Na", "8c", 0.0943, 0.0671, 0.4434], ["Na", "8c", 0.1058, 0.1452, 0.6955], ["Fe", "8c", 0.1996, 0.1284, 0.9621], ["O", "8c", 0.1171, 0.6262, 0.5378], ["O", "8c", 0.1638, 0.5484, 0.8849], ["O", "8c", 0.2024, 0.6359, 0.1345], ["O", "8c", 0.2089, 0.7106, 0.8693]], "relaxed_in": "r²SCAN+U (U = 2.5 eV on Fe)", "starting_structure": "a calculated one from the Materials Project"}, "ground_state": {"method": "r²SCAN+U", "program": "dft", "energy_above_hull_meV_per_atom": 0, "band_gap_eV": 2.69, "magnetic_order": "antiferromagnetic"}, "notes_on_the_results": {"notes": ["The valence bands are as high at the zone-boundary point k = (0, 0, 0.5), to within 0.01 eV."]}, "run_times": {"this_property": ["HSE06 single point with band energies (80 atoms, 6 k-points, bands at 1 k-point, spin-polarised): 1.7 min on 32 vCPUs (AMD EPYC)."]}}